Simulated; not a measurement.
{"formula": "Ag2Zn(SCN)4", "space_group": "C2/c", "property": "large polarons", "method": {"name": "r²SCAN, by Fröhlich's model and Feynman's solution of it, from the band masses, the Born charges and the vibrations at Γ", "program": "dft", "known_error": "In our tests on six simple semiconductors and halides, the electrons' coupling lay within 20% of the value that follows from measurements in five (listed by Devreese, arXiv:cond-mat/0004497) and was half of it in CuCl (whose measured phonon we took from memory), and holes, edges of d or f bands and compounds of Pb, Bi or Po weren't tested."}, "notes": ["Masses are in electron masses, at the polar phonons' energy from each band edge, and α is the Fröhlich coupling. The model leaves out short-range forces, which can trap a carrier whatever its α.", "Here k is in the reciprocal vectors of the cell that is given.", "The remaining notes are on the crystal's structure and ground state.", "r²SCAN puts Cu's and Ag's filled d levels too high, so such a compound's gap is typically 0.6 to 1.1 eV too narrow, and can close."], "caution": "Some of these results are doubtful; see the notes after them.", "structure": {"cell": {"a": 19.701, "b": 7.784, "c": 7.963, "beta": 96.39}, "sites": [["Ag", "8f", 0.2038, 0.0964, 0.2623], ["Zn", "4e", 0, 0.6658, 0.25], ["C", "8f", 0.082, 0.0637, 0.9613], ["C", "8f", 0.1272, 0.4673, 0.1627], ["N", "8f", 0.0447, 0.8245, 0.4173], ["N", "8f", 0.0743, 0.477, 0.6869], ["S", "8f", 0.134, 0.0926, 0.5256], ["S", "8f", 0.201, 0.391, 0.1201]], "relaxed_in": "r²SCAN", "starting_structure": "a measured one from the Crystallography Open Database"}, "values": {"electron_frohlich_coupling": 3.08, "electron_polaron_binding_meV": 72, "electron_polaron_mass_m_e": 3.0, "hole_frohlich_coupling": 5.48, "hole_polaron_binding_meV": 126, "hole_polaron_mass_m_e": null, "mean_longitudinal_polar_phonon_meV": 21}, "ground_state": {"method": "r²SCAN", "program": "dft", "energy_above_hull_meV_per_atom": 253, "magnetic_order": "none"}, "notes_on_the_results": {"notes": ["ε∞ is 3.38 and ε₀ is 4.94, and 1/ε∞ − 1/ε₀, as a mean over directions, is 0.0941. The longitudinal polar modes that screen most lie between 6 and 39 meV. One mean stands for them only roughly.", "Electrons, at the zone-boundary point k = (1, 0, 0): the conductivity mass is 1.3, and α uses ⟨√m⟩² = 1.5. Summed over the polar modes, α is 3.08, and with a mean phonon of 22 meV the length √(ħ/2mω) is 10.7 Å. The polaron is bound by 72.0 meV, and its mass is 3.0. With the band's anisotropy, the coupling is taken to add to the polaron's mass as α = 3.81 would in a round band. By direction and band, the masses run from about 0.85 to 6.6 or more, so one mass stands for them only roughly.", "Holes, at the zone-boundary point k = (0.5, 0.5, 0): the conductivity mass is 3.9, and α uses ⟨√m⟩² = 4.4. Summed over the polar modes, α is 5.48, and with a mean phonon of 21 meV the length √(ħ/2mω) is 6.4 Å. The polaron is bound by 126 meV, and its mass is 28. With the band's anisotropy, the coupling is taken to add to the polaron's mass as α = 6.08 would in a round band. By direction and band, the masses run from about 2.3 to 8.5 or more, so one mass stands for them only roughly. The polaron's mass counts as no value, since at so strong a coupling it rises steeply with any error in α, and the carrier may trap itself."]}, "run_times": {"this_property": ["r²SCAN DFPT Γ-point phonons, permittivity and Born charges with their ground state (30 atoms, 15 k-points, further k-points of its own for the field's response): 2.1 min on 16 vCPUs (Intel Xeon).", "r²SCAN single point with band energies, 2 runs (30 atoms, 15 k-points): 41 s (bands at 105 k-points) and 60 s (bands at 189 k-points) on 16 vCPUs (Intel Xeon).", "Together these used 61 vCPU-minutes."]}}